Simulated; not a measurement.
{"formula": "Ba3GdTiS6", "space_group": "R-3c", "property": "Mössbauer parameters", "of": {"nucleus": "155Gd"}, "method": {"name": "r²SCAN+rVV10", "program": "dft", "known_error": "In our tests its isomer shifts missed 17 measured ones by 0.02 mm/s on average, of a range of 0.7."}, "notes": ["The parameters are for atoms at rest. Velocities are for the γ ray of 86.5 keV. The coupling is eQVzz, for the ground level's tabulated quadrupole moment Q of +1270 mb (Stone, IAEA, INDC(NDS)-0833, 2021).", "The isomer shift is against a source in SmPd₃, from the density at the nucleus by a straight line that is fitted to the measured shifts of 17 sites. Thirteen of those sites are in closely related silicides, and none is in an oxide. In our tests on three metals, Vzz was 0.4 to 1.6 times the measured one.", "Spin–orbit coupling is left out, which can move the gradients at and beside Gd. In our tests it moved some heavy elements' by next to nothing, and Bi's in Bi₂Se₃ by over half.", "The gradients are those of the magnetic state, whose order, uneven filling of the orbitals or slight distortion can give a site a gradient or an asymmetry that the structure's symmetry forbids.", "The remaining notes are on the crystal's structure and ground state.", "Without a U, the gap in r²SCAN+rVV10 of a compound with moments on an open d shell can be several times too narrow.", "r²SCAN+rVV10 can choose the wrong magnetic order, or give one to a crystal that really has none."], "caution": "The crystal's structure or ground state is in some doubt; see the notes after the results.", "structure": {"cell": {"a": 12.049, "c": 13.559}, "sites": [["Ba", "18e", 0.3747, 0, 0.25], ["Gd", "6a", 0, 0, 0.25], ["Ti", "6b", 0, 0, 0], ["S", "36f", 0.0248, 0.1787, 0.3889]], "relaxed_in": "r²SCAN+rVV10", "starting_structure": "a guess, made by putting other elements into another crystal's structure, and relaxing or resizing it with learned potentials"}, "values": {"sites": {"Gd": {"isomer_shift_mm_per_s": 0.51, "quadrupole_coupling_mm_per_s": -9.34, "Vzz_1e21_V_per_m2": -21.2, "asymmetry": 0, "Vzz_axis": "along c"}}}, "ground_state": {"method": "r²SCAN+rVV10", "program": "dft", "energy_above_hull_meV_per_atom": 0, "magnetic_order": "antiferromagnetic", "kind_of_order_is_decided_in_this_method": false}, "notes_on_the_results": {"notes": ["No hyperfine field is given, since in our tests at Eu and Gd its contact part was 3 to 8 times the whole measured field.", "The remaining notes are on the crystal's structure and ground state.", "The magnetic order is undecided, since the lowest states are too close to rank with confidence."]}, "run_times": {"this_property": ["r²SCAN+rVV10 single point with electric field gradients (22 atoms, 108 k-points, spin-polarised): 94 s on 16 vCPUs (Intel Xeon)."]}}